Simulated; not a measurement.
{"formula": "TeI", "space_group": "C2/m", "property": "orbital make-up of the electronic states", "method": {"name": "r²SCAN+rVV10, with Löwdin's projections of the states", "program": "our DFT code", "known_error": "In our tests on 61 crystals, our DFT code and VASP agreed within 0.05 eV on a centre and 1 point on a share nine times in ten, but another choice of orbitals often changes a share by 10 to 60% of itself, and typically moves a centre by 0.1 eV, or by 0.3 for an early metal's d and 0.7 for a metal's p."}, "notes": ["Our DFT code projects the states on free atoms' orbitals, made orthogonal by Löwdin's method, and our own script averages over energy, so counts and shares are approximate.", "A shell's centre is the mean energy of the middle 80% of its filled states, over all its element's atoms, and its marks are the means around their 10% and 90% points. Its count includes its share of the bonds, so a formally empty shell has one too.", "Energies are from the valence-band top, and states are counted down to −17 eV. A shell may have gaps between its marks, so its centre is a mean and needn't be a level. Weight in a distant band can pull a mark far out, and the centre too.", "The shares of the highest filled and the lowest empty state are means over any states that are degenerate with them. Those within 0.3 eV can differ, since a flatter band nearby can outweigh that state.", "The rest of the states lies in shells that aren't named, such as most elements' outer s, or in no orbital, as between the atoms.", "These states are calculated without spin–orbit coupling, which would split I 5p and Te 5p.", "The remaining notes are on the crystal's structure and ground state.", "With spin–orbit coupling a gap in r²SCAN+rVV10 is usually too narrow, so it needn't be nearer the real one than the gap without."], "caution": "The crystal's structure or ground state is in some doubt; see the notes after the results.", "structure": {"cell": {"a": 15.622, "b": 4.199, "c": 12.144, "beta": 128.93}, "sites": [["Te", "4i", 0.0813, 0, 0.3433], ["Te", "4i", 0.302, 0, 0.6833], ["I", "4i", 0.1049, 0, 0.9403], ["I", "4i", 0.3431, 0, 0.3122]], "relaxed_in": "r²SCAN+rVV10", "starting_structure": "a measured one from the Crystallography Open Database"}, "values": {"filled_shells": {"Te 5s": {"electrons_per_atom": 1.9, "centre_eV": -11.2, "lower_mark_eV": -13.4, "upper_mark_eV": -6.0}, "Te 5p": {"electrons_per_atom": 3.8, "centre_eV": -3.08, "lower_mark_eV": null, "upper_mark_eV": -0.7}, "I 5p": {"electrons_per_atom": 5.2, "centre_eV": -1.81, "lower_mark_eV": -4.2, "upper_mark_eV": -0.5}}, "shares_within_0.3_eV_of_the_valence_band_top_percent": {"I 5p": 63, "Te 5p": 34, "Te 5s": 1, "the rest": 1}, "shares_within_0.3_eV_of_the_conduction_band_bottom_percent": {"Te 5p": 68, "I 5p": 22, "Te 5s": 4, "the rest": 7}, "shares_of_the_highest_filled_state_percent": {"I 5p": 52, "Te 5p": 47, "the rest": 1}, "shares_of_the_lowest_empty_state_percent": {"Te 5p": 66, "I 5p": 22, "Te 5s": 5, "the rest": 7}}, "ground_state": {"method": "r²SCAN+rVV10", "program": "our DFT code", "energy_above_hull_meV_per_atom": 0, "magnetic_order": "none"}, "notes_on_the_results": {"notes": ["Part of Te 5p lies far down, among the s bands, which pull its lower mark down to −6.7 eV, so that isn't given as a value.", "The remaining notes are on the crystal's structure and ground state.", "At its size, the gap in r²SCAN+rVV10 is typically 20 to 40% too narrow, by our tests, and can be under half the real one."]}, "run_times": {"this_property": ["Our DFT code, r²SCAN+rVV10 single point with density of states (8 atoms, 8×8×8 k-mesh, 14×14×14 k-mesh for the density of states): 94 s on 16 vCPUs (AMD EPYC)."]}}